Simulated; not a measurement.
{"material": "amorphous Ge₄₇Se₃₁Te₂₂", "family": "infrared chalcogenide glasses", "design": {"base": "Ge", "second": "Se", "second_percent": 31, "third": "Te", "third_percent": 22, "fourth": null, "fourth_percent": 0}, "nominal_atomic_percent": {"Ge": 47.0, "Se": 31.0, "Te": 22.0}, "method": "One cell of this glass, which learned potentials quenched from the melt and DFT then relaxed. One cell's values scatter about the glass's. The melts were cooled under a load, which was chosen to bring six trial glasses near their measured densities. So fast a quench leaves more disorder than a real glass has, and the composition may really crystallise or unmix. VASP then calculated the cells in r²SCAN+rVV10 at one k-point, without spin. A cell counts as relaxed if no force is over 0.15 eV/Å. A learned potential proposes how the ions follow a strain or a field, and directions in which it slides are pinned. That can leave one cell's modulus a fifth too high. The moduli are Voigt's averages, an upper bound. Neighbours are counted within 0.4 Å of the sum of their covalent radii but not across four-membered rings, and their means are over the atoms. The mean bond length averages each kind of bond's median. The formation energy is from the elements' crystals and molecules, whose runs had their own cutoff and k-meshes, with no correction. The electrons' responses are plain r²SCAN's. The spectrum is of independent electrons on a finer mesh, with the empty bands raised by HSE06's shift. Tauc's line is fitted where α is 100,000 to 400,000 per cm. The index is at 1550 nm, from that spectrum alone. The index leaves out the defects' absorption, below the Tauc gap or under 0.25 eV in r²SCAN. A nearly gapless cell's index can be a fifth from the others'.", "check_against_measurements": {"summary": "Against measurements on chalcogenide films and glasses, this method's mean error, and its root-mean-square error in a change, were: density 3% low and 4% (32 cases, and 1 with no value); Young's modulus 14% low and 20% (32 cases); index 7% high and 11% (18 cases); dielectric constant κ 4% high and 24% (8 cases, and 2 with no value); Tauc gap 22% low and 29% (27 cases). Over amorphous materials of all sorts, they were 1% high and 2% for 50 bond lengths, and 1% high and 13% for 53 coordination numbers. Between like materials the Tauc gap did no better than predicting no change. There were too few cases to judge dielectric constant κ. No formation energy or thermal conductivity was compared.", "properties": {"density": {"bar": "met", "least_change_taken_as_resolved": "10%"}, "Young's modulus": {"bar": "missed, with an error in a change of 20%, against a bar of 13% and 44% for predicting no change", "least_change_taken_as_resolved": "22%"}, "refractive index": {"bar": "missed, with an error in a change of 11%, against a bar of 3.5% and 22% for predicting no change", "least_change_taken_as_resolved": "13%"}, "mean bond length": {"bar": "missed, with an error in a change of 2.7% among films, against a bar of 2% and 22% for predicting no change", "least_change_taken_as_resolved": "4%"}, "mean coordination number": {"bar": "missed, with an error in a change of 13% (15% among films), against a bar of 10% and 69% for predicting no change", "least_change_taken_as_resolved": "17%"}}, "failed": {"Tauc gap, between like materials": "an error in a change of 29%, against a bar of 9% and 24% for predicting no change"}}, "atoms_in_the_cell": {"Ge": 47, "Se": 31, "Te": 22}, "density_g_per_cm3": 5.149, "youngs_modulus_gpa": 30.205, "mean_coordination": 2.92, "mean_bond_length_angstrom": 2.611, "formation_energy_ev_per_atom": -0.045, "static_dielectric_constant": 33.247, "refractive_index": 4.463, "tauc_gap_ev": 0.485, "bulk_modulus_gpa": 22.098, "shear_modulus_gpa": 11.871, "electronic_dielectric_constant": 16.191, "hse06_gap_between_levels_at_gamma_ev": 0.725, "failures": [], "structure_from_the_learned_potential": {"cubic_cell_side_angstrom": 14.085, "positions_angstrom": {"Ge": [[7.628, 10.401, 3.967], [5.442, 9.656, 4.912], [3.152, 10.103, 3.991], [2.451, 0.991, 1.196], [8.972, 8.271, 13.029], [2.362, 9.924, 9.198], [12.999, 3.98, 11.777], [3.357, 2.387, 7.958], [9.284, 7.15, 10.795], [9.411, 0.089, 12.972], [5.587, 3.967, 5.777], [10.331, 11.353, 6.599], [13.271, 0.013, 12.669], [0.31, 6.678, 8.035], [8.443, 12.764, 9.937], [12.004, 13.66, 9.343], [1.675, 11.037, 0.783], [2.227, 12.058, 10.579], [9.709, 3.967, 6.415], [9.259, 4.478, 2.826], [2.018, 5.808, 4.883], [6.055, 8.625, 7.99], [12.232, 5.886, 3.882], [7.866, 10.78, 12.599], [7.152, 6.511, 1.795], [12.432, 7.622, 13.984], [10.21, 10.689, 1.125], [6.096, 1.734, 1.256], [3.11, 6.633, 0.871], [5.04, 5.152, 9.577], [10.545, 4.282, 12.761], [6.943, 4.12, 12.275], [7.347, 2.375, 8.295], [5.755, 13.809, 11.96], [12.055, 10.199, 8.101], [12.504, 8.995, 10.358], [0.133, 2.459, 4.641], [10.16, 12.3, 3.11], [0.17, 9.351, 5.637], [3.633, 2.686, 4.295], [5.017, 9.415, 0.383], [3.406, 11.414, 7.413], [11.462, 1.901, 3.983], [2.259, 2.167, 10.754], [12.619, 12.699, 0.63], [0.666, 9.613, 3.076], [4.519, 4.556, 13.732]], "Se": [[0.732, 8.25, 10.086], [5.481, 1.589, 6.733], [9.025, 4.696, 10.797], [2.906, 8.512, 13.464], [5.708, 2.807, 10.117], [9.211, 9.523, 5.541], [4.331, 2.082, 13.573], [7.939, 12.755, 3.914], [11.768, 3.867, 2.415], [3.763, 4.791, 7.4], [7.544, 4.732, 7.446], [12.294, 9.623, 12.657], [1.975, 7.905, 6.495], [11.581, 6.8, 10.103], [3.294, 13.348, 8.858], [13.939, 12.568, 10.837], [2.104, 1.522, 5.9], [5.77, 7.498, 5.887], [10.332, 6.37, 0.051], [11.736, 12.375, 4.945], [5.827, 10.929, 7.044], [11.57, 1.082, 11.332], [8.099, 0.789, 10.954], [13.853, 4.774, 5.63], [9.845, 5.938, 4.844], [0.012, 11.183, 7.298], [8.131, 9.44, 1.874], [4.918, 7.722, 2.316], [2.679, 12.132, 5.297], [9.94, 11.662, 11.388], [3.891, 11.239, 1.935]], "Te": [[8.658, 2.297, 4.421], [3.161, 12.58, 12.904], [8.994, 13.416, 7.498], [0.56, 2.188, 13.132], [10.854, 0.375, 1.764], [1.691, 3.331, 2.513], [0.563, 13.174, 2.28], [5.595, 4.253, 2.212], [0.335, 3.352, 9.174], [8.716, 2.758, 14.042], [0.981, 6.976, 2.626], [2.783, 4.809, 11.161], [6.696, 6.92, 13.193], [6.27, 11.47, 10.447], [11.992, 8.929, 2.224], [12.909, 1.5, 7.766], [8.602, 8.312, 8.566], [12.239, 7.94, 6.689], [0.197, 6.026, 13.105], [7.095, 12.904, 0.097], [4.478, 0.449, 3.093], [4.376, 8.334, 9.973]]}}, "structure_relaxed_by_dft": {"cubic_cell_side_angstrom": 14.087, "positions_angstrom": {"Ge": [[7.609, 10.459, 4.021], [5.464, 9.61, 4.97], [3.159, 10.021, 4.014], [2.439, 0.984, 1.065], [9.114, 8.335, 13.069], [2.62, 9.9, 9.465], [13.012, 4.091, 11.676], [3.338, 2.183, 7.823], [9.418, 7.234, 10.81], [9.346, 0.373, 13.108], [5.732, 3.879, 5.826], [10.409, 11.377, 6.571], [13.059, 14.021, 12.609], [0.286, 6.651, 7.97], [8.491, 12.924, 10.023], [12.204, 13.308, 9.155], [1.582, 11.061, 0.845], [2.313, 12.111, 10.671], [9.626, 3.523, 6.389], [9.182, 4.611, 2.97], [2.01, 5.742, 4.82], [6.152, 8.526, 8.043], [12.19, 5.969, 4.19], [7.784, 10.902, 12.675], [7.091, 6.591, 1.965], [12.533, 7.707, 14.043], [10.11, 10.837, 1.119], [6.11, 1.871, 1.306], [3.015, 6.661, 0.793], [4.942, 4.807, 9.656], [10.674, 4.36, 12.829], [7.027, 4.35, 12.155], [7.02, 1.901, 8.259], [5.72, 14.042, 11.959], [12.161, 10.7, 8.3], [12.655, 9.149, 10.372], [0.107, 2.473, 4.236], [10.064, 12.46, 3.127], [0.158, 9.336, 5.623], [3.577, 2.756, 4.167], [4.901, 9.547, 0.32], [3.384, 11.342, 7.508], [11.514, 2.098, 4.158], [2.023, 1.954, 10.963], [12.479, 12.747, 0.729], [0.628, 9.614, 3.067], [4.589, 4.601, 13.608]], "Se": [[0.873, 8.315, 9.995], [5.37, 1.394, 6.404], [9.272, 4.779, 10.818], [2.809, 8.593, 13.408], [5.189, 2.353, 9.884], [9.337, 9.561, 5.441], [4.433, 2.143, 13.527], [7.853, 12.821, 4.035], [11.682, 4.019, 2.531], [3.743, 4.674, 7.414], [7.559, 4.306, 7.688], [12.487, 9.713, 12.706], [1.956, 7.803, 6.396], [11.741, 6.922, 10.164], [3.2, 13.347, 8.803], [14.01, 12.39, 10.954], [1.875, 1.4, 5.507], [5.829, 7.424, 5.929], [10.421, 6.442, 0.099], [11.719, 12.487, 4.899], [5.833, 10.816, 7.154], [11.551, 0.809, 10.945], [8.099, 0.987, 11.009], [13.906, 4.627, 5.602], [9.834, 5.739, 5.201], [0.168, 11.24, 7.173], [8.001, 9.643, 1.843], [4.828, 7.841, 2.228], [2.823, 12.078, 5.349], [9.896, 11.672, 11.439], [3.832, 11.245, 1.959]], "Te": [[8.344, 2.333, 4.233], [3.221, 12.652, 12.983], [9.294, 13.571, 7.617], [0.281, 2.156, 13.161], [10.899, 0.582, 1.902], [1.662, 3.438, 2.261], [0.516, 13.262, 2.273], [5.441, 4.4, 2.185], [0.341, 2.94, 9.054], [8.615, 3.01, 0.008], [0.877, 6.988, 2.614], [2.633, 4.61, 11.259], [6.854, 6.906, 13.282], [6.278, 11.618, 10.449], [11.929, 9.081, 2.242], [13.672, 0.709, 7.554], [8.703, 8.163, 8.475], [12.279, 8.041, 6.812], [0.256, 6.079, 13.012], [7.109, 13.159, 0.119], [4.408, 0.5, 2.986], [4.545, 8.208, 10.12]]}}, "run_times": ["melt and quench on a learned NEP in LAMMPS, and an anneal on PET-MAD-S 1.6, 6 runs (100 atoms): 724 to 1,410 s each on 4 vCPUs (AMD EPYC, Intel Xeon).", "r²SCAN+rVV10 relaxation in VASP, 6 runs (100 atoms): 680 to 1,729 s each on 16 vCPUs (AMD EPYC, Intel Xeon).", "r²SCAN response to a field in VASP, 4 runs (100 atoms): 1,734 to 3,363 s each on 16 vCPUs (AMD EPYC, Intel Xeon).", "r²SCAN+rVV10 force constants in VASP, 4 runs (100 atoms): 454 to 689 s each on 16 vCPUs (AMD EPYC).", "r²SCAN+rVV10 elastic constants in VASP, 6 runs (100 atoms): 658 to 1,295 s each on 16 vCPUs (AMD EPYC, Intel Xeon).", "HSE06 levels in VASP, 4 runs (100 atoms): 156 to 221 s each on 16 vCPUs (AMD EPYC, Intel Xeon).", "r²SCAN optical spectrum in VASP, 4 runs (100 atoms): 342 to 605 s each on 16 vCPUs (AMD EPYC, Intel Xeon)."]}